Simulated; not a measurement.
{"formula": "Pd7ZnP2", "space_group": "I4/mmm", "property": "relaxed structure and formation energy", "method": {"name": "r²SCAN", "program": "dft", "known_error": "On compounds other than oxides and halides in our tests, it missed measured formation enthalpies by 0.06 eV per atom and volumes by 1.6% on average. Its competing phases and elements may have used any of our builds. Put on one zero, their energies agreed within 0.13 meV per atom in nine of ten, but about one magnetic run in fifty ended in another state."}, "notes": ["A learned potential took the relaxation's first steps, and DFT finished it. No distortion of lower symmetry was looked for, except any that an order of spins or orbitals brings, so the crystal may be unstable against one.", "The hull is built from a list of measured and predicted phases of these elements, in the same method. Most of those were relaxed by a learned potential and then loosely by DFT, which in a few left the potential's cell as it was.", "In our tests the cohesive energies of 22 transition metals missed by 0.4 eV per atom on average, and a compound carries its elements' errors in proportion.", "The states at the Fermi level are averaged over about 0.1 eV.", "A label such as Pd1 counts that element's sites, in the structure's order.", "The formation energy is relative to fcc Pd (ferromagnetic in r²SCAN, unlike the real metal; the moments lower that metal by about 10 meV per Pd atom), hcp Zn and black P (measured enthalpies usually start from red P or else from white P, which lies higher).", "Our list of phases has no other structure of this formula, so none was compared."], "values": {"formation_energy_eV_per_atom": -0.499, "energy_above_hull_meV_per_atom": 28, "cohesive_energy_eV_per_atom": 4.19, "band_gap_eV": 0.0, "states_at_fermi_level_per_eV_per_atom": 0.36, "unenhanced_sommerfeld_coefficient_mJ_per_K2_per_mol_of_atoms": 0.85, "density_g_per_cm3": 9.72, "volume_Å3_per_atom": 14.9, "magnetic_order": "none", "dimensions_of_bonding": 3, "is_polar": false, "nearest_neighbours_Å": {"Pd–P": 2.36, "Pd–Zn": 2.78}, "neighbours": {"Pd1": "4 Zn at 2.78 Å and 8 Pd at 2.79 Å [cuboctahedron]", "Pd2": "4 P at 2.50 Å and 6 Pd (4 at 2.78 and 2 at 2.85 Å) [PdP₄ tetrahedron, angles 104 to 113°]", "Pd3": "2 P at 2.36 Å (113° apart), 7 Pd (4 at 2.78, 2 at 2.79 and 1 at 2.85 Å) and 2 Zn at 2.79 Å", "Zn": "12 Pd (4 at 2.78 and 8 at 2.79 Å) [cuboctahedron]", "P": "8 Pd (4 at 2.36 and 4 at 2.50 Å) [PPd₈ cube]"}, "shortest_distances_of_other_pairs_Å": {"Zn–Zn": 3.93}, "lowest_mixture_of_other_formulas": [{"formula": "Pd3P", "space_group": "Pnma", "share_of_atoms": 0.8, "formation_energy_eV_per_atom": -0.509, "structure_is_from": "the Materials Project"}, {"formula": "PdZn", "space_group": "P4/mmm", "share_of_atoms": 0.2, "formation_energy_eV_per_atom": -0.596, "structure_is_from": "the Materials Project"}], "energy_above_that_mixture_meV_per_atom": 28}, "structure": {"cell": {"a": 3.931, "c": 19.288}, "sites": [["Pd", "2a", 0, 0, 0], ["Pd", "4d", 0, 0.5, 0.25], ["Pd", "8g", 0, 0.5, 0.1024], ["Zn", "2b", 0, 0, 0.5], ["P", "4e", 0, 0, 0.1698]], "relaxed_in": "r²SCAN", "before_relaxation": {"source": "a calculated one from the Alexandria database", "space_group": "I4/mmm", "cell": {"a": 3.961, "c": 19.493}, "sites": [["Pd", "2a", 0, 0, 0], ["Pd", "4d", 0, 0.5, 0.25], ["Pd", "8g", 0, 0.5, 0.103], ["Zn", "2b", 0, 0, 0.5], ["P", "4e", 0, 0, 0.1702]]}}, "notes_on_the_results": {"notes": ["Through its 4 P, Pd2 shares edges with 6 Pd, and corners with 16 Pd (Pd–P–Pd 104 to 175°). Through its 2 P, Pd3 shares an edge with 1 Pd, and corners with 12 Pd (Pd–P–Pd 72 to 175°). That count leaves out Zn.", "The relaxed crystal is itself among the listed phases, one from Alexandria.", "No lower state came from starting with parallel or opposed spins."]}, "run_times": {"relaxation_and_ground_state": ["The learned potential PET-MAD, first guess at the structure, which DFT may not use (10 atoms): 15 s on 4 vCPUs (AMD EPYC).", "r²SCAN single point, 10 runs: from 5 s (10 atoms, 243 k-points, light settings) to 32 s (20 atoms, 128 k-points, spin-polarised, light settings) on 4 vCPUs, summing to 2.6 min.", "r²SCAN single point, 2 runs (20 atoms, spin-polarised, light settings): 12 s (128 k-points) and 21 s (196 k-points) on 16 vCPUs (AMD EPYC).", "r²SCAN relaxation (10 atoms, 256 k-points, 4 steps): 12 s on 4 vCPUs (Intel Xeon 6975P-C).", "r²SCAN single point with band energies (10 atoms, 288 k-points, bands at 157 k-points): 17 s on 4 vCPUs (AMD EPYC 9R45).", "Together these used 22 vCPU-minutes."]}}